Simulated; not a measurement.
{"material": "amorphous Ta₂O₅", "defect": "interstitial Ag", "method": "These results are calculated by density functional theory, in the hybrid HSE06 unless a key names another functional. The film is modelled by 6 periodic cells, with no surface, which were chosen from 8 for a low energy and a wide gap. First the learned potential PET-MAD-S 1.6 quenched them from the melt at about 70 K/ps, with springs to keep hot anions from pairing. r²SCAN then aged each by keeping whichever of over 100 local disturbances lowered it, and r²SCAN+rVV10 relaxed it to zero stress. Plain r²SCAN then relaxed its atoms once more. Each site is a random hollow of a cell. The film only relaxes about the defect, and isn't melted or annealed with it, so an impurity that was there during growth may be bonded otherwise. The search can move the defect by a bond or more, and to another place at each charge. Our plane-wave PAW DFT code relaxed each charge at fixed volume and spin, first in r²SCAN (500 eV) from distorted starts and from the neighbouring charges' structures, and then in HSE06 (450 eV) from the best of those, and at some sites also from the bond that two holes make in the cell with nothing added, at Γ. Spin–orbit coupling and zero-point motion are left out. Charged cells have Kumagai and Oba's correction, and vertical levels that of Gake et al., both in our own code, with the film's dielectric constants from perturbation theory in r²SCAN, at Γ in one to three of its cells. A carrier that is trapped away from the defect gets a point charge of its own, even in a neutral cell. Where such a neutral has one pair and no spin, the defect's point charge is shifted by the dipole of the ions' moves. With a distant carrier the correction is rough, and can be off by more than the error stated below.", "known_error": "In our tests, mostly on vacancies, H and main-group guests in oxides and nitrides, a site's thermodynamic level in HSE06 moved by 0.05 eV in VASP at the same structures (root mean square), by 0.2 in a cell four times as large, and by 0.2 with 60% more starts, which moved a mean of six sites by 0.1. Most hardly moved, and a few by 1 eV or more. Those starts moved HSE06's vertical levels by 0.4 eV, and formation energies in both HSE06 and r²SCAN by 0.2, apart from two sites in Si₃N₄. Where we compared them, HSE06's gaps of such cells lay from about 1.5 eV under measured ones (SiO₂ and AlN) to about 1 over (Nb₂O₅), so whether a level near an edge is in a real film's gap isn't settled.", "check_against_measurements": "In HSE06, eleven vertical levels in amorphous oxides were 0.9 eV from measured absorption, photoemission and detrapping energies (root mean square), which misses our bar of 0.6, though an absorption also has the attraction that these leave out. The error in a change was 1.2 eV, against 2.1 for predicting none. HSE06's thermodynamic levels in two silicate glasses failed against redox potentials in melts: under 80% of pairs were in order, and changes were worse than predicting none. A melt compensates each charge and these cells don't, and the errors follow the defect's charge, by about 1 eV for each unit.", "definitions": "A level is the Fermi level at which two relaxed charges are equal in energy, whatever barrier lies between them. A vertical level keeps the atoms of its first charge, and has no attraction between electron and hole. Each method's edges are its own highest filled and lowest empty levels of the same cell with nothing added. They can be tail states, and they and the film's own traps can lie on the miscoordinated atoms that a fast quench leaves. U is the level at which a charge gains an electron less that at which it loses one. It is given only at sites where every carrier is on or beside the defect, and the spin on the Ag changes in both steps with no bond between anions made or broken, so its mean needn't be the difference of the mean levels. A carrier counts as spread if under about half of it lies in a sphere of 15 atoms' volume. So small a cell can't hold a shallow, hydrogen-like state. A state with no unpaired electron is spin-restricted. Each method has its own state of each charge, which is the lowest that it found before any correction, except that one with a spread carrier has to be 0.7 eV lower to count, and one with a carrier trapped elsewhere 0.5 eV. Charges that weren't tried can be lower, as the film itself can trap further carriers. A bond is any contact within 0.45 Å of the covalent radii's sum that no third atom bridges at over 80°. But two cations, or two anions, that have two N or O neighbours in common count as bonded only if they share a filled orbital near the gap. Formation energies have the Fermi level at the method's own valence edge, and exchange atoms with fcc Ag. They leave out what the glass itself gained, where undoing the defect shows a gain. If the Ag held all the change, its formal valence would be the charge. An atom's spin or share is that in its Voronoi cell. Where a state lists contacts between the film's cations, two that have an N or O neighbour in common appear only if they share a filled orbital near the gap. A real bond can be missing from that list.", "charges_tried": ["+3", "+2", "+1", "0", "−1"], "site": "6 of 6", "place_angstrom": [5.06, 7.42, 0.02], "the_host_cells_atoms_by_number_of_bonds_in_r2scan": {"O": {"2": 54, "3": 21}, "Ta": {"4": 1, "5": 9, "6": 18, "7": 2}}, "structure_before_relaxing_made_from_the_r2scan_host": {"lattice_angstrom": [[11.771, -0.259, -0.158], [-0.258, 11.714, 0.072], [-0.147, 0.063, 10.835]], "positions_angstrom": {"O1": [6.88, 5.65, 2.78], "O2": [3.8, 0.93, 8.19], "O3": [10.75, 1.14, 3.87], "O4": [6.19, 8.53, 7.12], "O5": [8.62, 11.17, 3.33], "O6": [0.07, 5.25, 7.31], "O7": [11.25, 5.93, 4.68], "O8": [5.7, 2.17, 9.89], "O9": [7.59, 6.25, 7.73], "O10": [4.79, 5.9, 7.98], "O11": [0.36, 3.97, 9.86], "O12": [8.88, 4.71, 0.42], "O13": [8.34, 9.63, 6.53], "O14": [4.68, 4.22, 3.54], "O15": [10.03, 8.7, 3.91], "O16": [6.92, 3.32, 1.42], "O17": [3.72, 3.0, 0.75], "O18": [0.02, 7.33, 10.18], "O19": [7.99, 8.76, 2.0], "O20": [2.47, 4.02, 6.28], "O21": [2.38, 10.32, 9.46], "O22": [5.54, 10.63, 3.24], "O23": [1.29, 1.76, 7.26], "O24": [2.24, 11.01, 6.67], "O25": [1.93, 5.25, 3.95], "O26": [4.18, 1.75, 5.39], "O27": [5.2, 10.63, 8.81], "O28": [0.22, 9.36, 5.98], "O29": [8.71, 3.28, 3.51], "O30": [5.91, 9.42, 0.52], "O31": [2.63, 3.12, 8.89], "O32": [11.24, 0.87, 9.79], "O33": [4.19, 6.58, 5.5], "O34": [7.0, 7.18, 4.82], "O35": [10.67, 11.43, 1.7], "O36": [6.95, 1.12, 4.34], "O37": [3.32, 9.97, 1.47], "O38": [2.08, 2.46, 3.25], "O39": [4.24, 0.28, 0.14], "O40": [1.94, 1.11, 10.06], "O41": [7.75, 3.27, 7.35], "O42": [1.88, 0.48, 1.67], "O43": [-0.07, 3.37, 5.35], "O44": [5.27, 11.01, 6.23], "O45": [9.28, 1.61, 5.73], "O46": [8.77, 1.92, 9.84], "O47": [9.37, 9.86, 0.3], "O48": [9.12, 7.62, 10.1], "O49": [10.74, 8.2, 1.55], "O50": [4.25, 6.86, 3.08], "O51": [7.81, 0.35, 7.66], "O52": [9.7, 5.87, 2.59], "O53": [6.9, 6.97, 10.6], "O54": [10.74, 9.3, 8.57], "O55": [1.86, 6.74, 6.01], "O56": [1.03, 7.52, 3.08], "O57": [8.87, 1.57, 1.63], "O58": [0.51, 10.06, 0.28], "O59": [6.21, 4.84, 5.71], "O60": [0.43, 10.75, 3.52], "O61": [9.99, 5.4, 8.98], "O62": [2.64, 8.86, 4.65], "O63": [4.86, 3.24, 7.58], "O64": [4.79, 1.31, 2.74], "O65": [1.16, 0.84, 4.98], "O66": [9.68, 7.58, 6.49], "O67": [11.65, 2.16, 1.5], "O68": [6.76, 0.35, 0.83], "O69": [10.55, 11.29, 6.5], "O70": [6.91, 4.48, 9.39], "O71": [3.49, 8.67, 7.61], "O72": [2.02, 6.32, 8.67], "O73": [3.15, 11.3, 4.21], "O74": [10.78, 2.15, 7.67], "O75": [7.52, 9.66, 9.23], "Ta76": [7.51, 8.73, 10.9], "Ta77": [8.28, 4.61, 2.24], "Ta78": [7.33, 2.0, 0.21], "Ta79": [5.55, 5.86, 4.2], "Ta80": [9.51, 9.79, 2.37], "Ta81": [8.82, 1.89, 7.7], "Ta82": [6.67, 10.31, 7.66], "Ta83": [0.74, 2.27, 9.05], "Ta84": [7.74, 7.66, 6.42], "Ta85": [3.79, 2.84, 2.63], "Ta86": [1.61, 10.39, 4.97], "Ta87": [8.26, 5.8, 9.72], "Ta88": [5.14, 0.19, 4.53], "Ta89": [2.67, 7.04, 4.08], "Ta90": [10.46, 1.18, 0.57], "Ta91": [0.7, 1.01, 3.05], "Ta92": [11.39, 1.3, 5.82], "Ta93": [3.27, 2.45, 6.86], "Ta94": [0.82, 4.99, 5.5], "Ta95": [3.26, 6.86, 7.36], "Ta96": [0.15, 5.69, 9.08], "Ta97": [8.71, 1.35, 3.82], "Ta98": [3.45, 10.6, 8.03], "Ta99": [10.39, 9.36, 6.75], "Ta100": [3.81, 2.0, 9.96], "Ta101": [5.1, 10.8, 1.44], "Ta102": [10.8, 8.6, 10.43], "Ta103": [10.94, 7.14, 3.25], "Ta104": [6.14, 4.61, 7.6], "Ta105": [2.13, 10.98, 0.42], "Ag106": [5.06, 7.42, 0.02]}}, "gap_in_hse06_ev": 4.88, "gap_in_r2scan_ev": 3.79, "levels": [{"charges": "+3/+2", "above_valence_edge_in_hse06_ev": 0.42, "below_conduction_edge_in_hse06_ev": 4.46, "above_valence_edge_in_r2scan_ev": -0.2, "notes_on_hse06": ["Here the spin changes on the atoms beside the Ag, and hardly on the Ag itself."]}, {"charges": "+2/+1", "above_valence_edge_in_hse06_ev": 1.1, "below_conduction_edge_in_hse06_ev": 3.77, "above_valence_edge_in_r2scan_ev": 0.54}, {"charges": "+1/0", "above_valence_edge_in_hse06_ev": 4.64, "below_conduction_edge_in_hse06_ev": 0.24, "notes_on_hse06": ["Here a carrier lies mainly on the film's atoms beyond the defect's first neighbours at charge 0, in a trap that the film has anyway or that the defect made."]}, {"charges": "0/−1", "above_valence_edge_in_hse06_ev": null, "below_conduction_edge_in_hse06_ev": null, "notes_on_hse06": ["Here there is no value, as a carrier is spread over the cell at charge −1."]}], "vertical_levels": [{"from_charge": "+3", "to_charge": "+2", "above_valence_edge_in_hse06_ev": 1.7, "below_conduction_edge_in_hse06_ev": 3.17}, {"from_charge": "+2", "to_charge": "+1", "above_valence_edge_in_hse06_ev": 2.23, "below_conduction_edge_in_hse06_ev": 2.65}, {"from_charge": "+1", "to_charge": "+2", "above_valence_edge_in_hse06_ev": 0.09, "below_conduction_edge_in_hse06_ev": 4.79}], "states_in_hse06": [{"charge": "+3", "unpaired_electrons": 2, "carriers": "on or beside the defect", "lowest_of_the_charges_tried_at_fermi_levels": "below 0.42 eV", "formation_energy_in_r2scan_ev": -2.65, "correction_included_in_hse06_ev": 1.47, "bonds_of_the_added_Ag": "O at 2.00, O at 2.02, O at 2.18 Å", "atoms_with_most_spin": [{"atom": "O50", "spin": 0.93, "from_the_added_atom_angstrom": 2.0, "bonds": "Ag at 2.02, Ta at 2.03 Å"}, {"atom": "Ag106", "spin": 0.56}, {"atom": "O53", "spin": 0.19, "from_the_added_atom_angstrom": 2.0, "bonds": "Ag at 2.00, Ta at 2.01, Ta at 2.05 Å"}, {"atom": "O30", "spin": 0.16, "from_the_added_atom_angstrom": 2.2, "bonds": "Ta at 1.96, Ta at 1.99, Ag at 2.18 Å"}], "other_minima": [{"uncorrected_energy_over_this_in_hse06_ev": -0.37, "unpaired_electrons": 2, "carriers": "some trapped elsewhere in the film"}, {"uncorrected_energy_over_this_in_hse06_ev": 0.29, "unpaired_electrons": 0}, {"uncorrected_energy_over_this_in_hse06_ev": 0.46, "unpaired_electrons": 0, "carriers": "some trapped elsewhere in the film"}], "unpaired_electrons_tried_in_either_method": [0, 2], "starts": {"HSE06": 4, "r²SCAN": 25}, "largest_force_ev_per_angstrom": 0.024, "relaxed_positions_of_atoms_that_moved_over_0.15_angstrom": {"O1": [7.01, 5.32, 2.78], "O2": [3.63, 1.04, 8.04], "O3": [10.86, 1.04, 4.01], "O5": [8.67, 11.02, 3.61], "O6": [0.32, 5.32, 7.39], "O7": [11.8, 6.06, 4.65], "O8": [5.7, 2.01, 10.03], "O10": [4.72, 6.26, 8.34], "O11": [0.0, 4.12, 9.94], "O12": [8.95, 5.03, 0.37], "O14": [4.87, 3.93, 3.44], "O15": [10.14, 8.45, 3.99], "O16": [7.24, 3.06, 1.26], "O17": [3.84, 2.91, 0.77], "O18": [-0.1, 7.42, 10.31], "O20": [2.5, 3.51, 6.15], "O21": [2.26, 10.16, 9.43], "O22": [5.68, 10.42, 2.97], "O23": [1.01, 1.7, 7.48], "O24": [2.27, 11.29, 6.54], "O25": [2.17, 5.09, 3.96], "O26": [4.14, 1.42, 4.97], "O27": [5.1, 10.53, 8.48], "O28": [0.42, 9.21, 6.38], "O29": [9.05, 3.03, 3.19], "O30": [5.7, 9.18, 0.37], "O31": [2.29, 3.31, 9.21], "O32": [11.06, 0.93, 9.84], "O33": [4.46, 6.73, 3.62], "O34": [7.14, 6.81, 4.88], "O35": [10.95, 10.96, 2.26], "O36": [6.97, 1.14, 4.01], "O37": [3.32, 9.88, 1.24], "O38": [2.2, 2.36, 3.09], "O39": [4.18, 0.24, -0.1], "O41": [7.36, 3.43, 7.31], "O42": [2.0, 0.14, 1.91], "O43": [-0.11, 3.51, 5.48], "O44": [5.84, 11.07, 5.94], "O46": [8.51, 2.11, 9.57], "O47": [9.43, 10.18, 0.46], "O48": [8.98, 7.9, 10.22], "O50": [3.45, 6.56, 1.39], "O51": [7.76, 0.46, 7.57], "O52": [9.77, 5.66, 2.78], "O53": [6.81, 7.31, 10.46], "O54": [10.62, 9.36, 8.66], "O55": [2.59, 6.19, 6.33], "O56": [0.84, 6.8, 2.25], "O57": [9.02, 1.08, 1.37], "O58": [0.32, 10.38, 0.19], "O59": [5.54, 4.98, 5.98], "O60": [0.87, 10.8, 4.15], "O61": [9.91, 5.7, 8.84], "O62": [2.11, 8.16, 4.25], "O63": [4.62, 3.44, 8.39], "O64": [4.79, 0.85, 2.43], "O65": [1.27, 1.33, 5.15], "O67": [11.72, 1.57, 1.58], "O68": [6.93, -0.2, 0.45], "O70": [6.79, 4.79, 9.57], "O71": [3.16, 8.95, 7.13], "O72": [1.88, 6.67, 8.98], "O73": [3.59, 10.46, 4.54], "O74": [10.54, 2.27, 7.68], "O75": [7.55, 10.0, 9.22], "Ta76": [7.5, 9.15, 10.87], "Ta77": [8.41, 4.39, 2.08], "Ta78": [7.41, 1.65, 0.07], "Ta79": [5.72, 5.54, 4.21], "Ta80": [9.51, 9.63, 2.65], "Ta81": [8.57, 2.09, 7.63], "Ta82": [6.78, 10.35, 7.48], "Ta83": [0.57, 2.39, 9.21], "Ta85": [3.94, 2.54, 2.59], "Ta86": [1.91, 9.81, 5.23], "Ta87": [8.22, 6.04, 9.68], "Ta88": [5.33, -0.1, 4.28], "Ta89": [2.49, 6.7, 3.17], "Ta90": [10.6, 0.36, 0.7], "Ta91": [0.82, 0.9, 3.23], "Ta92": [11.24, 1.39, 5.95], "Ta93": [2.81, 1.71, 6.3], "Ta94": [1.09, 4.89, 5.66], "Ta95": [3.16, 7.09, 7.75], "Ta96": [0.02, 5.79, 9.15], "Ta98": [3.31, 10.7, 8.07], "Ta100": [3.74, 2.19, 9.79], "Ta101": [5.02, 10.8, 1.26], "Ta103": [11.03, 6.89, 3.16], "Ta104": [5.85, 4.66, 7.9], "Ag106": [5.09, 7.09, 0.32]}}, {"charge": "+2", "unpaired_electrons": 1, "carriers": "on or beside the defect", "lowest_of_the_charges_tried_at_fermi_levels": "above 0.42 eV and below 1.10 eV", "formation_energy_in_r2scan_ev": -2.86, "correction_included_in_hse06_ev": 0.84, "bonds_of_the_added_Ag": "O at 1.98, O at 2.04, O at 2.27 Å", "atoms_with_most_spin": [{"atom": "Ag106", "spin": 0.56}, {"atom": "O50", "spin": 0.16, "from_the_added_atom_angstrom": 2.0, "bonds": "Ta at 1.84, Ag at 1.98 Å"}, {"atom": "O30", "spin": 0.11, "from_the_added_atom_angstrom": 2.3, "bonds": "Ta at 1.94, Ta at 1.98, Ag at 2.27 Å"}, {"atom": "O53", "spin": 0.11, "from_the_added_atom_angstrom": 2.0, "bonds": "Ta at 1.99, Ag at 2.04, Ta at 2.04 Å"}], "unpaired_electrons_tried_in_either_method": [1], "starts": {"HSE06": 1, "r²SCAN": 26}, "largest_force_ev_per_angstrom": 0.044, "relaxed_positions_of_atoms_that_moved_over_0.15_angstrom": {"O1": [6.89, 5.45, 2.71], "O2": [3.62, 1.03, 8.02], "O3": [10.84, 1.07, 3.99], "O5": [8.66, 11.05, 3.57], "O6": [0.32, 5.27, 7.38], "O7": [11.74, 6.06, 4.71], "O8": [5.69, 2.04, 10.01], "O10": [4.72, 6.23, 8.3], "O11": [0.0, 4.09, 9.94], "O12": [8.94, 5.04, 0.42], "O14": [4.85, 3.94, 3.44], "O15": [10.16, 8.53, 4.01], "O16": [7.18, 3.12, 1.29], "O18": [-0.09, 7.4, 10.3], "O20": [2.51, 3.49, 6.14], "O21": [2.27, 10.17, 9.41], "O22": [5.7, 10.44, 2.97], "O23": [1.01, 1.68, 7.47], "O24": [2.27, 11.28, 6.51], "O25": [2.11, 5.08, 3.9], "O26": [4.15, 1.42, 4.98], "O27": [5.09, 10.54, 8.45], "O28": [0.43, 9.2, 6.34], "O29": [8.95, 3.11, 3.25], "O30": [5.72, 9.2, 0.4], "O31": [2.28, 3.29, 9.19], "O32": [11.06, 0.9, 9.85], "O33": [4.37, 6.73, 3.96], "O34": [7.17, 6.76, 4.91], "O35": [10.94, 10.99, 2.23], "O36": [6.97, 1.16, 4.02], "O37": [3.33, 9.9, 1.25], "O38": [2.2, 2.37, 3.09], "O39": [4.19, 0.24, -0.11], "O41": [7.38, 3.41, 7.34], "O42": [1.99, 0.17, 1.88], "O43": [-0.1, 3.5, 5.46], "O44": [5.87, 11.07, 5.93], "O46": [8.52, 2.11, 9.59], "O47": [9.41, 10.2, 0.46], "O48": [8.99, 7.88, 10.2], "O50": [3.41, 6.58, 1.42], "O52": [9.68, 5.72, 2.85], "O53": [6.81, 7.26, 10.5], "O55": [2.56, 6.18, 6.3], "O56": [0.73, 6.74, 2.31], "O57": [9.0, 1.16, 1.42], "O58": [0.38, 10.3, 0.2], "O59": [5.59, 4.89, 6.0], "O60": [0.87, 10.82, 4.11], "O61": [9.9, 5.67, 8.86], "O62": [2.08, 8.23, 4.08], "O63": [4.6, 3.42, 8.37], "O64": [4.78, 0.87, 2.44], "O65": [1.26, 1.33, 5.13], "O67": [11.7, 1.59, 1.56], "O68": [6.92, -0.1, 0.48], "O70": [6.81, 4.75, 9.58], "O71": [3.16, 8.92, 7.1], "O72": [1.87, 6.66, 8.95], "O73": [3.6, 10.46, 4.54], "O74": [10.55, 2.25, 7.68], "O75": [7.52, 9.98, 9.24], "Ta76": [7.51, 9.09, 10.87], "Ta77": [8.33, 4.48, 2.12], "Ta78": [7.39, 1.73, 0.09], "Ta79": [5.69, 5.55, 4.26], "Ta80": [9.5, 9.66, 2.64], "Ta81": [8.59, 2.07, 7.64], "Ta82": [6.78, 10.33, 7.48], "Ta83": [0.57, 2.37, 9.2], "Ta85": [3.94, 2.56, 2.57], "Ta86": [1.9, 9.78, 5.15], "Ta87": [8.22, 6.02, 9.7], "Ta88": [5.33, -0.09, 4.28], "Ta89": [2.52, 6.69, 3.03], "Ta90": [10.56, 0.4, 0.71], "Ta91": [0.82, 0.91, 3.21], "Ta92": [11.24, 1.4, 5.93], "Ta93": [2.8, 1.69, 6.29], "Ta94": [1.11, 4.89, 5.59], "Ta95": [3.15, 7.07, 7.73], "Ta96": [0.02, 5.76, 9.12], "Ta98": [3.3, 10.68, 8.03], "Ta100": [3.73, 2.17, 9.78], "Ta101": [5.04, 10.8, 1.25], "Ta103": [11.01, 6.9, 3.21], "Ta104": [5.85, 4.64, 7.91], "Ag106": [5.11, 7.02, 0.51]}}, {"charge": "+1", "unpaired_electrons": 0, "carriers": "on or beside the defect", "lowest_of_the_charges_tried_at_fermi_levels": "above 1.10 eV and below 4.64 eV", "formation_energy_in_r2scan_ev": -2.32, "correction_included_in_hse06_ev": 0.33, "bonds_of_the_added_Ag": "O at 2.08, O at 2.18 Å", "unpaired_electrons_tried_in_either_method": [0, 2], "starts": {"HSE06": 1, "r²SCAN": 15}, "largest_force_ev_per_angstrom": 0.043, "relaxed_positions_of_atoms_that_moved_over_0.15_angstrom": {"O2": [3.61, 1.02, 8.02], "O5": [8.64, 11.1, 3.5], "O6": [0.33, 5.27, 7.43], "O7": [11.73, 6.08, 4.75], "O10": [4.75, 6.22, 8.26], "O11": [0.0, 4.08, 9.97], "O12": [8.93, 5.07, 0.44], "O14": [4.84, 4.0, 3.43], "O15": [10.18, 8.6, 4.01], "O16": [7.13, 3.23, 1.34], "O18": [-0.04, 7.41, 10.33], "O20": [2.48, 3.49, 6.16], "O21": [2.27, 10.2, 9.39], "O22": [5.7, 10.5, 2.95], "O23": [0.99, 1.66, 7.46], "O24": [2.26, 11.27, 6.49], "O25": [2.06, 5.02, 3.94], "O26": [4.18, 1.41, 5.06], "O27": [5.1, 10.59, 8.42], "O28": [0.45, 9.21, 6.32], "O29": [8.92, 3.17, 3.28], "O30": [5.81, 9.38, 0.33], "O31": [2.26, 3.3, 9.14], "O32": [11.03, 0.91, 9.83], "O33": [4.3, 6.77, 4.0], "O34": [7.13, 6.83, 4.91], "O35": [10.94, 11.02, 2.21], "O36": [6.97, 1.19, 4.02], "O37": [3.35, 9.94, 1.24], "O38": [2.2, 2.39, 3.07], "O39": [4.19, 0.29, -0.13], "O41": [7.39, 3.4, 7.27], "O42": [2.0, 0.19, 1.87], "O43": [-0.13, 3.51, 5.48], "O44": [5.91, 11.04, 5.89], "O46": [8.53, 2.17, 9.56], "O47": [9.41, 10.23, 0.47], "O48": [9.06, 7.87, 10.18], "O50": [3.3, 6.29, 1.48], "O52": [9.64, 5.81, 2.91], "O53": [6.82, 7.24, 10.43], "O55": [2.55, 6.19, 6.31], "O56": [0.67, 6.67, 2.32], "O57": [9.02, 1.27, 1.41], "O58": [0.4, 10.31, 0.18], "O59": [5.61, 4.91, 5.97], "O60": [0.86, 10.85, 4.09], "O61": [9.94, 5.68, 8.88], "O62": [1.98, 8.26, 3.99], "O63": [4.6, 3.43, 8.3], "O64": [4.75, 0.95, 2.48], "O65": [1.25, 1.35, 5.12], "O67": [11.72, 1.61, 1.53], "O68": [6.88, 0.14, 0.56], "O70": [6.86, 4.69, 9.53], "O71": [3.19, 8.9, 7.12], "O72": [1.9, 6.64, 8.97], "O73": [3.61, 10.46, 4.53], "O74": [10.55, 2.26, 7.67], "O75": [7.56, 9.97, 9.23], "Ta76": [7.5, 9.01, 10.85], "Ta78": [7.37, 1.88, 0.08], "Ta79": [5.65, 5.6, 4.24], "Ta80": [9.51, 9.68, 2.61], "Ta81": [8.59, 2.08, 7.63], "Ta82": [6.8, 10.34, 7.5], "Ta83": [0.56, 2.37, 9.19], "Ta85": [3.93, 2.63, 2.52], "Ta86": [1.9, 9.78, 5.09], "Ta87": [8.22, 6.03, 9.69], "Ta88": [5.34, -0.07, 4.29], "Ta89": [2.48, 6.6, 3.02], "Ta90": [10.53, 0.43, 0.7], "Ta91": [0.82, 0.94, 3.18], "Ta92": [11.23, 1.39, 5.92], "Ta93": [2.78, 1.69, 6.29], "Ta94": [1.09, 4.88, 5.63], "Ta95": [3.17, 7.06, 7.73], "Ta98": [3.3, 10.67, 8.0], "Ta100": [3.72, 2.2, 9.74], "Ta101": [5.07, 10.85, 1.22], "Ta103": [11.03, 6.94, 3.26], "Ta104": [5.88, 4.62, 7.87], "Ag106": [4.98, 6.66, 0.32]}}, {"charge": "0", "unpaired_electrons": 1, "carriers": "some trapped elsewhere in the film", "lowest_of_the_charges_tried_at_fermi_levels": "above 4.64 eV", "correction_included_in_hse06_ev": 0.03, "bonds_of_the_added_Ag": "O at 2.07, O at 2.17 Å", "atoms_with_most_spin": [{"atom": "Ta97", "spin": 0.27, "from_the_added_atom_angstrom": 7.3, "bonds": "O at 1.84, O at 1.95, O at 1.99, O at 2.03, O at 2.09, O at 2.30 Å"}, {"atom": "Ta77", "spin": 0.11, "from_the_added_atom_angstrom": 4.3, "bonds": "O at 1.84, O at 1.86, O at 1.91, O at 1.97, O at 1.98 Å"}], "unpaired_electrons_tried_in_either_method": [1], "starts": {"HSE06": 2, "r²SCAN": 18}, "largest_force_ev_per_angstrom": 0.03, "relaxed_positions_of_atoms_that_moved_over_0.15_angstrom": {"O2": [3.6, 1.02, 8.01], "O5": [8.66, 11.08, 3.5], "O6": [0.33, 5.28, 7.42], "O7": [11.74, 6.06, 4.74], "O10": [4.75, 6.21, 8.26], "O11": [0.0, 4.09, 9.97], "O12": [8.96, 5.09, 0.43], "O14": [4.82, 4.0, 3.42], "O15": [10.23, 8.63, 4.01], "O16": [7.15, 3.24, 1.33], "O18": [-0.05, 7.41, 10.3], "O20": [2.49, 3.49, 6.15], "O21": [2.29, 10.2, 9.38], "O22": [5.7, 10.5, 2.94], "O23": [0.98, 1.65, 7.45], "O24": [2.26, 11.26, 6.48], "O25": [2.07, 5.02, 3.93], "O26": [4.16, 1.4, 5.05], "O27": [5.1, 10.6, 8.44], "O28": [0.45, 9.21, 6.31], "O29": [8.91, 3.22, 3.29], "O30": [5.8, 9.37, 0.33], "O31": [2.25, 3.3, 9.13], "O32": [11.03, 0.91, 9.83], "O33": [4.29, 6.78, 3.99], "O34": [7.11, 6.85, 4.91], "O35": [10.95, 11.03, 2.18], "O36": [6.95, 1.17, 4.04], "O37": [3.35, 9.95, 1.24], "O38": [2.19, 2.4, 3.08], "O39": [4.19, 0.29, -0.14], "O41": [7.36, 3.37, 7.28], "O42": [1.99, 0.22, 1.84], "O43": [-0.12, 3.51, 5.48], "O44": [5.87, 11.03, 5.91], "O45": [9.19, 1.73, 5.67], "O46": [8.53, 2.17, 9.56], "O47": [9.41, 10.23, 0.44], "O48": [9.05, 7.86, 10.16], "O50": [3.3, 6.28, 1.46], "O52": [9.63, 5.88, 2.9], "O53": [6.82, 7.23, 10.43], "O55": [2.56, 6.18, 6.3], "O56": [0.67, 6.67, 2.3], "O57": [9.0, 1.26, 1.44], "O58": [0.41, 10.3, 0.16], "O59": [5.61, 4.92, 5.96], "O60": [0.86, 10.85, 4.07], "O61": [9.94, 5.68, 8.86], "O62": [1.96, 8.25, 3.98], "O63": [4.59, 3.43, 8.28], "O64": [4.74, 0.95, 2.47], "O65": [1.24, 1.34, 5.11], "O67": [11.7, 1.63, 1.51], "O68": [6.87, 0.15, 0.56], "O70": [6.85, 4.7, 9.53], "O71": [3.2, 8.89, 7.12], "O72": [1.9, 6.64, 8.96], "O73": [3.6, 10.45, 4.5], "O74": [10.56, 2.27, 7.68], "O75": [7.55, 9.97, 9.23], "Ta76": [7.5, 9.0, 10.85], "Ta78": [7.37, 1.9, 0.08], "Ta79": [5.64, 5.61, 4.23], "Ta80": [9.51, 9.69, 2.6], "Ta81": [8.61, 2.07, 7.61], "Ta82": [6.8, 10.34, 7.51], "Ta83": [0.54, 2.37, 9.18], "Ta85": [3.91, 2.63, 2.51], "Ta86": [1.9, 9.79, 5.06], "Ta87": [8.23, 6.02, 9.7], "Ta88": [5.35, -0.06, 4.29], "Ta89": [2.47, 6.6, 3.01], "Ta90": [10.51, 0.44, 0.7], "Ta91": [0.8, 0.96, 3.17], "Ta92": [11.21, 1.4, 5.9], "Ta93": [2.76, 1.68, 6.28], "Ta94": [1.09, 4.9, 5.62], "Ta95": [3.18, 7.05, 7.73], "Ta96": [0.04, 5.76, 9.16], "Ta98": [3.31, 10.66, 7.99], "Ta100": [3.71, 2.2, 9.72], "Ta101": [5.07, 10.86, 1.21], "Ta103": [11.04, 6.97, 3.25], "Ta104": [5.89, 4.61, 7.86], "Ag106": [4.99, 6.63, 0.32]}}, {"charge": "−1", "unpaired_electrons": 0, "carriers": "some spread over the cell", "bonds_of_the_added_Ag": "O at 2.07, O at 2.17 Å", "unpaired_electrons_tried_in_either_method": [0], "starts": {"HSE06": 2, "r²SCAN": 20}, "largest_force_ev_per_angstrom": 0.012, "relaxed_positions_of_atoms_that_moved_over_0.15_angstrom": {"O2": [3.6, 1.0, 8.02], "O5": [8.67, 11.09, 3.51], "O6": [0.32, 5.3, 7.43], "O7": [11.73, 6.05, 4.73], "O10": [4.75, 6.18, 8.27], "O11": [0.0, 4.09, 9.98], "O12": [8.95, 5.07, 0.44], "O14": [4.81, 4.0, 3.43], "O15": [10.23, 8.64, 4.02], "O16": [7.14, 3.22, 1.37], "O18": [-0.07, 7.41, 10.3], "O20": [2.47, 3.48, 6.17], "O21": [2.3, 10.17, 9.39], "O22": [5.7, 10.5, 2.95], "O23": [0.97, 1.62, 7.46], "O24": [2.26, 11.24, 6.49], "O25": [2.07, 5.02, 3.94], "O26": [4.15, 1.39, 5.06], "O27": [5.11, 10.59, 8.45], "O28": [0.45, 9.21, 6.31], "O29": [8.89, 3.22, 3.3], "O30": [5.79, 9.35, 0.34], "O31": [2.25, 3.29, 9.14], "O32": [11.02, 0.91, 9.84], "O33": [4.28, 6.79, 3.98], "O34": [7.1, 6.86, 4.91], "O35": [10.95, 11.03, 2.18], "O36": [6.95, 1.16, 4.05], "O37": [3.34, 9.95, 1.26], "O38": [2.2, 2.4, 3.09], "O39": [4.2, 0.28, -0.14], "O41": [7.34, 3.34, 7.29], "O42": [1.99, 0.22, 1.85], "O43": [-0.12, 3.51, 5.5], "O44": [5.85, 11.03, 5.93], "O45": [9.19, 1.74, 5.69], "O46": [8.53, 2.19, 9.58], "O47": [9.42, 10.21, 0.42], "O48": [9.04, 7.84, 10.19], "O50": [3.28, 6.26, 1.46], "O52": [9.62, 5.87, 2.92], "O53": [6.81, 7.21, 10.45], "O55": [2.56, 6.18, 6.32], "O56": [0.66, 6.65, 2.3], "O57": [8.98, 1.25, 1.48], "O58": [0.42, 10.28, 0.18], "O59": [5.6, 4.94, 5.96], "O60": [0.85, 10.85, 4.07], "O61": [9.93, 5.66, 8.86], "O62": [1.94, 8.24, 3.97], "O63": [4.59, 3.39, 8.27], "O64": [4.75, 0.95, 2.48], "O65": [1.23, 1.33, 5.12], "O67": [11.7, 1.63, 1.51], "O68": [6.87, 0.13, 0.55], "O70": [6.83, 4.7, 9.54], "O71": [3.22, 8.88, 7.13], "O72": [1.91, 6.62, 8.99], "O73": [3.6, 10.44, 4.5], "O74": [10.58, 2.3, 7.69], "O75": [7.54, 9.93, 9.24], "Ta76": [7.49, 8.98, 10.86], "Ta78": [7.37, 1.89, 0.1], "Ta79": [5.63, 5.62, 4.23], "Ta80": [9.51, 9.69, 2.59], "Ta81": [8.63, 2.06, 7.64], "Ta82": [6.8, 10.34, 7.51], "Ta83": [0.54, 2.36, 9.19], "Ta85": [3.91, 2.63, 2.51], "Ta86": [1.89, 9.79, 5.06], "Ta87": [8.22, 6.01, 9.7], "Ta88": [5.34, -0.06, 4.29], "Ta89": [2.45, 6.59, 3.01], "Ta90": [10.48, 0.44, 0.72], "Ta91": [0.8, 0.96, 3.16], "Ta92": [11.21, 1.4, 5.9], "Ta93": [2.75, 1.67, 6.29], "Ta94": [1.08, 4.9, 5.63], "Ta95": [3.18, 7.03, 7.75], "Ta96": [0.04, 5.76, 9.18], "Ta100": [3.72, 2.19, 9.72], "Ta101": [5.07, 10.84, 1.21], "Ta103": [11.03, 6.97, 3.25], "Ta104": [5.9, 4.57, 7.85], "Ag106": [4.98, 6.59, 0.32]}}]}